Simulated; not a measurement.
{"formula": "LaZr", "space_group": "Pbcm", "property": "plasma frequency and Fermi velocity", "method": {"name": "r²SCAN", "program": "The DFT code and BoltzTraP2 26.3.1", "known_error": "In our tests on 28 metals, its plasma frequencies missed the measured ones by 13% in the median and were mostly too high, most of all in the magnets Fe and FeSn, at 1.7 and 2.6 times the measured."}, "notes": ["BoltzTraP2 interpolated the bands from 992 irreducible k-points. The sums over the Fermi surface are at 300 K, without spin–orbit coupling. The plasma frequency is Drude's, unscreened. All electrons are taken to have one mean free path λ, which isn't calculated. Correlations that make electrons heavier are left out."], "structure": {"cell": {"a": 8.092, "b": 5.682, "c": 5.364}, "sites": [["La", "4d", 0.1653, 0.0294, 0.25], ["Zr", "4d", 0.4181, 0.5877, 0.25]], "relaxed_in": "r²SCAN", "starting_structure": "a calculated one from the Open Quantum Materials Database"}, "values": {"plasma_frequency_eV": 2.77, "rms_fermi_velocity_1e5_m_per_s": 2.67, "resistivity_times_mean_free_path_1e-16_ohm_m2": 18.5, "lowest_plasma_frequency_eV": 2.54, "highest_plasma_frequency_eV": 3.03, "resistivity_times_mean_free_path_along_best_axis_1e-16_ohm_m2": 15.7, "resistivity_times_mean_free_path_along_worst_axis_1e-16_ohm_m2": 20.6}, "ground_state": {"method": "r²SCAN", "program": "dft", "energy_above_hull_meV_per_atom": 107, "magnetic_order": "none"}, "notes_on_the_results": {"notes": ["The plasma frequency is 3.03 eV along c, 2.73 along b and 2.54 along a, with a root mean square of 2.77. On their own k-mesh, these sums have 1.27 states per eV and atom at the Fermi level.", "The resistivity times λ is 15.7 × 10⁻¹⁶ Ω m² along c, 20.0 along b and 20.6 along a, with a harmonic mean of 18.5."]}, "run_times": {"this_property": ["r²SCAN single point with band energies (8 atoms, 200 k-points, bands at 66 k-points): 40 s on 4 vCPUs (Intel Xeon).", "r²SCAN single point with band energies, 6 runs (8 atoms, 200 k-points): from 13 s (bands at 385 k-points) to 32 s (bands at 992 k-points) on 16 vCPUs (Intel Xeon), summing to 2.5 min.", "BoltzTraP2, band interpolation and Boltzmann transport, 4 runs (8 atoms, 10 bands): from 2 s (66 irreducible k-points) to 8 s (992 irreducible k-points) on 4 vCPUs (AMD EPYC), summing to 16 s.", "Together these used 43 vCPU-minutes."]}}